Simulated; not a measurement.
{"formula": "LiSr2SiO4F", "space_group": "P2_1/m", "property": "elastic stiffness", "method": {"name": "r²SCAN, from the stresses under strains of about 1% with the atoms relaxed, at 0 K", "program": "dft", "known_error": "In our tests of r²SCAN on semiconductors and insulators without moments, the bulk modulus was typically 6% from the measured one (167 crystals), and the shear modulus 4%, mostly too high (57)."}, "notes": ["The constants are the independent ones, in Voigt's notation, with x along a and y in the plane of a and b.", "The first three moduli are a polycrystal's, as Hill's means of Reuss's and Voigt's bounds, and they give the sound speeds and the Debye temperature. The hydrostatic bulk modulus is a single crystal's, in the limit of zero pressure. The minimum conductivity is Cahill's estimate of what vibrations alone would carry in the same solid fully disordered, at high temperature, and isn't the crystal's.", "An elastically stable crystal can still have unstable vibrations.", "The remaining notes are on the crystal's structure and ground state.", "The gap in r²SCAN is typically 20 to 30% too narrow, by our tests."], "structure": {"cell": {"a": 6.547, "b": 5.402, "c": 6.936, "beta": 112.52}, "sites": [["Li", "2e", 0.148, 0.25, 0.8813], ["Sr", "2e", 0.1601, 0.25, 0.3732], ["Sr", "2e", 0.6355, 0.25, 0.8996], ["Si", "2e", 0.6546, 0.25, 0.3347], ["O", "2e", 0.4032, 0.25, 0.1563], ["O", "2e", 0.6601, 0.25, 0.5693], ["O", "4f", 0.2233, 0.5069, 0.7115], ["F", "2a", 0, 0, 0]], "relaxed_in": "r²SCAN", "starting_structure": "a calculated one from the Materials Project"}, "values": {"bulk_modulus_GPa": 88.8, "shear_modulus_GPa": 53.0, "young_modulus_GPa": 133, "poisson_ratio": 0.25, "elastically_stable": true, "elastic_constants_GPa": {"C11": 149, "C12": 43.3, "C13": 65.5, "C22": 181, "C23": 36.5, "C33": 202, "C44": 49.4, "C55": 65.9, "C66": 34.7, "C15": -13.9, "C25": -3.4, "C35": -34.5, "C46": -2.6}, "density_g_per_cm3": 4.3, "hydrostatic_bulk_modulus_GPa": 86.3, "bulk_modulus_bounds_GPa": [86.3, 91.3], "shear_modulus_bounds_GPa": [50.3, 55.7], "universal_anisotropy_index": 0.59, "bulk_over_shear_modulus": 1.67, "young_moduli_along_x_y_z_GPa": [122, 166, 159], "linear_compressibilities_along_x_y_z_per_TPa": [4.41, 3.85, 3.31], "longitudinal_sound_speed_km_per_s": 6.09, "transverse_sound_speed_km_per_s": 3.51, "mean_sound_speed_km_per_s": 3.9, "debye_temperature_K": 499, "minimum_lattice_thermal_conductivity_W_per_m_K": 1.3}, "ground_state": {"method": "r²SCAN", "program": "dft", "energy_above_hull_meV_per_atom": 5, "magnetic_order": "none"}, "run_times": {"this_property": ["r²SCAN relaxation in a fixed cell for the elastic constants, 9 runs (18 atoms, 90 k-points): from 9 s (1 step) to 22 s (5 steps) on 16 vCPUs (AMD EPYC), summing to 2.2 min."]}}